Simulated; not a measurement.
{"formula": "LiCaYS3", "space_group": "C2/m", "property": "relaxed structure and formation energy", "method": {"name": "r²SCAN", "program": "dft", "known_error": "On compounds other than oxides and halides in our tests, it missed measured formation enthalpies by 0.06 eV per atom and volumes by 1.6% on average. Its competing phases and elements may have used any of our builds. Put on one zero, their energies agreed within 0.13 meV per atom in nine of ten, but about one magnetic run in fifty ended in another state."}, "notes": ["A learned potential took the relaxation's first steps, and DFT finished it. No distortion of lower symmetry was looked for, except any that an order of spins or orbitals brings, so the crystal may be unstable against one.", "The hull is built from a list of measured and predicted phases of these elements, in the same method. Most of those were relaxed by a learned potential and then loosely by DFT, which in a few left the potential's cell as it was.", "In our tests the cohesive energies of 22 transition metals missed by 0.4 eV per atom on average, and a compound carries its elements' errors in proportion.", "A label such as S1 counts that element's sites, in the structure's order.", "The formation energy is relative to bcc Li, fcc Ca, hcp Y (ferromagnetic in r²SCAN, unlike the real metal; the moments lower that metal by about 40 meV per Y atom) and orthorhombic S₈.", "Our list of phases has no other structure of this formula, so none was compared.", "The gap in r²SCAN is typically 20 to 30% too narrow, by our tests."], "values": {"formation_energy_eV_per_atom": -2.195, "energy_above_hull_meV_per_atom": 40, "cohesive_energy_eV_per_atom": 4.97, "band_gap_eV": 1.92, "gap_is_direct": false, "least_direct_gap_eV": 2.14, "density_g_per_cm3": 3.03, "volume_Å3_per_atom": 21.22, "magnetic_order": "none", "dimensions_of_bonding": 3, "is_polar": false, "nearest_neighbours_Å": {"Li–S": 2.42, "Y–S": 2.69, "Ca–S": 2.88}, "neighbours": {"Li": "5 S at 2.42 to 2.91 Å [distorted LiS₅ trigonal bipyramid]", "Ca": "7 S at 2.88 to 3.13 Å", "Y": "6 S at 2.69 to 2.75 Å [YS₆ octahedron, angles 86 to 95°]", "S1": "2 Li at 2.42 Å (180° apart) and 4 Ca at 2.88 Å", "S2": "4 Li at 2.52 Å and 2 Y at 2.70 Å", "S3": "1 Li at 2.70 Å, 3 Y (1 at 2.74 and 2 at 2.75 Å) and 2 Ca at 2.97 Å", "S4": "2 Y at 2.69 Å, 1 Li at 2.91 Å and 3 Ca (2 at 2.94 and 1 at 3.13 Å)"}, "shortest_distances_of_other_pairs_Å": {"Li–Li": 3.25, "Li–Y": 3.68, "Li–Ca": 3.76, "Ca–Ca": 3.87, "Y–Y": 3.87, "Ca–Y": 4.0}, "lowest_mixture_of_other_formulas": [{"formula": "LiYS2", "space_group": "R-3m", "share_of_atoms": 0.667, "formation_energy_eV_per_atom": -2.123, "structure_is_from": "the Materials Project"}, {"formula": "CaS", "space_group": "Fm-3m", "share_of_atoms": 0.333, "formation_energy_eV_per_atom": -2.461, "structure_is_from": "the Materials Project"}], "energy_above_that_mixture_meV_per_atom": 40}, "structure": {"cell": {"a": 16.785, "b": 3.868, "c": 8.095, "beta": 104.28}, "sites": [["Li", "4i", -0.0011, 0, 0.7], ["Ca", "4i", 0.3692, 0, 0.9359], ["Y", "4i", 0.3339, 0, 0.4063], ["S", "2a", 0, 0, 0], ["S", "2d", 0, 0.5, 0.5], ["S", "4i", 0.1664, 0, 0.352], ["S", "4i", 0.1766, 0, 0.8291]], "relaxed_in": "r²SCAN", "before_relaxation": {"source": "a calculated one from the Open Quantum Materials Database", "space_group": "C2/m", "cell": {"a": 16.776, "b": 3.867, "c": 8.083, "beta": 104.5}, "sites": [["Li", "4i", 0.0024, 0, 0.7006], ["Ca", "4i", 0.3699, 0, 0.9357], ["Y", "4i", 0.3337, 0, 0.4064], ["S", "2a", 0, 0, 0], ["S", "2d", 0, 0.5, 0.5], ["S", "4i", 0.1659, 0, 0.3507], ["S", "4i", 0.176, 0, 0.8297]]}}, "notes_on_the_results": {"notes": ["Through its 5 S, Li shares edges with 1 Li, 4 Ca and 4 Y, and corners with 5 Li (Li–S–Li 100 to 180°), 1 Ca and 1 Y. Through its 7 S, Ca shares faces with 2 Ca, edges with 4 Li, 3 Ca and 4 Y, and corners with 1 Li, 2 Ca and 4 Y. Through its 6 S, Y shares edges with 4 Li, 4 Ca and 4 Y, and corners with 1 Li, 4 Ca and 1 Y (Y–S–Y 180°).", "No moments survive from a start with parallel spins.", "The band gap is indirect, from Γ to the zone-boundary point k = (1, 0, 0). The least direct gap lies at the zone-boundary point k = (1, 0, 0). Here k is in the reciprocal axes of the conventional cell."]}, "run_times": {"relaxation_and_ground_state": ["The learned potential PET-MAD, first guess at the structure, which DFT may not use (12 atoms): 11 s on 4 vCPUs (Intel Xeon).", "r²SCAN single point, 2 runs (12 atoms): 8 s (36 k-points, spin-polarised) and 23 s (160 k-points) on 4 vCPUs.", "r²SCAN relaxation (12 atoms, 36 k-points, 5 steps): 10 s on 4 vCPUs (AMD EPYC).", "r²SCAN single point with band energies (12 atoms, 36 k-points, bands at 98 k-points): 10 s on 16 vCPUs (Intel Xeon).", "r²SCAN single point with band energies, 2 runs (12 atoms, 36 k-points): 8 s (bands at 36 k-points) and 14 s (bands at 10 k-points) on 4 vCPUs.", "Together these used 7.6 vCPU-minutes."]}}